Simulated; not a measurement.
{"series": "F between two crystals of NiSi(010)", "what_changes": "its amount", "about": "These values are gathered from the members' own records, and the series may have further members that aren't given here. A pair of members is compared in the methods that have both. The methods disagree on it if two put it in opposite orders, each by more than any stated margin, and it's otherwise too close to tell if one is within that margin. Signs are counted likewise. A percentage is null where the mean size is within the margin. Agreement between methods doesn't show that they're right.", "quantities": [{"quantity": "the specific resistance at 300 K, in fΩ m²", "methods_and_checks": ["Landauer transmission at zero bias between perfect leads, by plane-wave DFT, with every method on one structure. The value is 1/G − (1/G₁ + 1/G₂)/2, where G₁ and G₂ are the ballistic conductances of the two leads alone. A join with foreign atoms is in the lowest form that was found with the conductors' faces free to rearrange, and not as a process would leave it. Leads of one conductor are aligned or twinned, so their clean join has no ordinary grain boundary and little or no resistance, whereas two conductors' has its own. Its values can differ twofold between nearly tied forms, or between repeats. This method missed its lab check. On sharp joins of 27 pairs of elemental metals, the main method differed from the resistances measured in cold, mostly sputtered multilayers by a factor of 1.8 on average, with 16 too high, and several off by over threefold. A magnet counted by a quarter of the sum of its two spins' resistances. Without the 4 pairs that mix most in those samples the mean factor was 1.6. Where two pairs' measurements differ by over 75%, it ordered them rightly 83% of the time. Through a layer of h-BN it was many orders of magnitude under the one measurement, whose transferred sheet may not have been in clean contact. We found no usable measurement for a conducting liner, a residue or a compound's join."], "members": [{"member": "about 3 F atoms per nm²", "note": "It has 3.5 per nm². From the bottom up, the repeat's layers of atoms around the F are 4 Ni + 4 Si / 4 Ni + 4 Si / 3 Si + 2 F + 2 Ni / 4 Ni + 3 Si / 4 Ni + 4 Si, with 1.6, 1.6, 1.6 and 1.6 Å between their mean heights. The plane there that the fewest bonds between the leads' atoms cross has 67% as many as in the lower crystal, counting a bond as fading from 2.33 to 2.6 Å. Other forms, in r²SCAN: 1.42 (0.02 J/m² higher) and 1.53 (0.06 J/m² higher).", "r²SCAN": 1.54, "PBEsol": 1.48, "LAK": 1.59}, {"member": "about 7.5 F atoms per nm²", "note": "It has 7.0 per nm². From the bottom up, the repeat's layers of atoms around the F are 4 Ni + 4 Si / 4 Ni + 4 Si / 4 F + 4 Ni + 4 Si (over 2.3 Å) / 4 Ni + 4 Si / 4 Ni + 4 Si, with 1.6, 2.2, 2.1 and 1.6 Å between their mean heights. The plane there that the fewest bonds between the leads' atoms cross has 40% as many as in the lower crystal, counting a bond as fading from 2.33 to 2.6 Å. Other forms, in r²SCAN: 2.81 (0.03 J/m² higher) and 1.54 (0.08 J/m² higher).", "r²SCAN": 2.27, "PBEsol": 2.13, "LAK": 2.4}, {"member": "about 12 F atoms per nm²", "note": "It has 12.3 per nm². From the bottom up, the repeat's layers of atoms around the F are 4 Ni + 4 Si / 4 Ni + 4 Si / 3 F / 4 F / 4 Ni + 4 Si / 4 Ni + 4 Si, with 1.5, 1.6, 0.7, 1.6 and 1.5 Å between their mean heights. One plane there is crossed by no bond of under 2.6 Å between the leads' atoms. Other forms, in r²SCAN: 34.4 (0.03 J/m² higher).", "r²SCAN": 15.5, "PBEsol": 13.3, "LAK": 15.6}], "agreement": {"margin": 0.02, "all methods": {"on_each_member's_sign": {"agree": 3, "disagree": 0}, "on_each_pair's_order": {"agree": 3, "disagree": 0}}, "PBEsol against r²SCAN": {"on_each_member's_sign": {"agree": 3, "disagree": 0}, "on_each_pair's_order": {"agree": 3, "disagree": 0}, "mean_difference": -0.8, "mean_absolute_difference_as_percent_of_the_mean_size": 12.4, "mean_absolute_difference_in_changes_between_members_as_percent_of_their_mean_size": 15.3}, "LAK against r²SCAN": {"on_each_member's_sign": {"agree": 3, "disagree": 0}, "on_each_pair's_order": {"agree": 3, "disagree": 0}, "mean_difference": 0.0933, "mean_absolute_difference_as_percent_of_the_mean_size": 1.5, "mean_absolute_difference_in_changes_between_members_as_percent_of_their_mean_size": 0.6}}}, {"quantity": "the least work of separation that was found, with the foreign atoms free to take either face, in J/m²", "methods_and_checks": ["Plane-wave DFT, at 0 K, with the other methods as single points. A join with foreign atoms is in the lowest form that was found with the conductors' faces free to rearrange, and not as a process would leave it. Leads of one conductor are aligned or twinned, so their clean join has no ordinary grain boundary and little or no resistance, whereas two conductors' has its own. Its values can differ twofold between nearly tied forms, or between repeats. The work of separation is the least that was found for a cut at the join, with the foreign atoms free to take any place on either face, so a fast crack may need more. The leads' atoms only relax after each such move, though that can rebuild a face. None comes from or goes to the bulk on parting, so the faces keep any vacancies of the join. Works of adhesion missed our lab check, on 12 similar pairs, nearly all with Cu. Clean cells at 0 K differed from the measurements, most of which were made hot, by 99% of their size on average (10 too high)."], "members": [{"member": "about 3 F atoms per nm²", "note": "It has 3.5 per nm². From the bottom up, the repeat's layers of atoms around the F are 4 Ni + 4 Si / 4 Ni + 4 Si / 3 Si + 2 F + 2 Ni / 4 Ni + 3 Si / 4 Ni + 4 Si, with 1.6, 1.6, 1.6 and 1.6 Å between their mean heights. The plane there that the fewest bonds between the leads' atoms cross has 67% as many as in the lower crystal, counting a bond as fading from 2.33 to 2.6 Å. On parting, 1 Si of the leads moved by over 1 Å (up to 1.4), and the work includes whatever that rebuilding gains.", "r²SCAN": 2.24, "PBEsol": 2.48, "RPBE": 1.6}, {"member": "about 7.5 F atoms per nm²", "note": "It has 7.0 per nm². From the bottom up, the repeat's layers of atoms around the F are 4 Ni + 4 Si / 4 Ni + 4 Si / 4 F + 4 Ni + 4 Si (over 2.3 Å) / 4 Ni + 4 Si / 4 Ni + 4 Si, with 1.6, 2.2, 2.1 and 1.6 Å between their mean heights. The plane there that the fewest bonds between the leads' atoms cross has 40% as many as in the lower crystal, counting a bond as fading from 2.33 to 2.6 Å.", "r²SCAN": 1.2, "PBEsol": 1.29, "RPBE": 0.54}, {"member": "about 12 F atoms per nm²", "note": "It has 12.3 per nm². From the bottom up, the repeat's layers of atoms around the F are 4 Ni + 4 Si / 4 Ni + 4 Si / 3 F / 4 F / 4 Ni + 4 Si / 4 Ni + 4 Si, with 1.5, 1.6, 0.7, 1.6 and 1.5 Å between their mean heights. One plane there is crossed by no bond of under 2.6 Å between the leads' atoms. A small or negative work, as in PBEsol and RPBE, is unsure, since these methods have no long-range dispersion and only r²SCAN relaxed the gap. A negative one can mean that the rearranged halves lie lower, or that the faces repel at that gap in that method.", "r²SCAN": 0.26, "PBEsol": 0.14, "RPBE": -0.21}], "agreement": {"margin": 0.05, "all methods": {"on_each_member's_sign": {"agree": 2, "disagree": 1}, "on_each_pair's_order": {"agree": 3, "disagree": 0}}, "PBEsol against r²SCAN": {"on_each_member's_sign": {"agree": 3, "disagree": 0}, "on_each_pair's_order": {"agree": 3, "disagree": 0}, "mean_difference": 0.07, "mean_absolute_difference_as_percent_of_the_mean_size": 12.2, "mean_absolute_difference_in_changes_between_members_as_percent_of_their_mean_size": 18.2}, "RPBE against r²SCAN": {"on_each_member's_sign": {"agree": 2, "disagree": 1}, "on_each_pair's_order": {"agree": 3, "disagree": 0}, "mean_difference": -0.59, "mean_absolute_difference_as_percent_of_the_mean_size": 47.8, "mean_absolute_difference_in_changes_between_members_as_percent_of_their_mean_size": 9.6}}}]}